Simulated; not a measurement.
{"material": "amorphous SiO₂/largely crystalline HfO₂ with an oxide layer of Sc, at 3.6×10¹⁴ cations/cm²", "family": "thinner and thicker dipole layers between amorphous silica and largely crystalline hafnia", "design": {"dopant": "Sc", "codopant": null, "share": 50, "cations": 4}, "added_cations_1e14_per_cm2": {"Sc": 3.63}, "method": "Learned potentials made this structure. NEP89 quenched the two films, and PET-MAD relaxed them, and then, with every mass set to 25 u, melted the middle of the stack at 5000 K, held it at 3200 K for 4.5 ps, cooled it to 1400 K in 9 ps and then to 100 K, and relaxed it. r²SCAN at 500 eV (PAW, Γ point, dipole correction) then relaxed it for up to 12 steps, towards 0.12 eV/Å. Atoms tagged 0 stayed where the potentials put them, and those tagged 2 moved as one body. The undoped stacks' and crystalline oxides' values were calculated beforehand in the DFT code, with the same PAW files. A threshold shift is the vacuum step of a blank, which is the same stack with a layer of HfO₂, less this stack's. The blank's layer has as many cations as this one. What HSE06 adds to the blank is taken from a blank with eight. No cell was tested for whether bonds still join the silica to the hafnia.", "check_against_measurements": "At this dose the method failed its check. With La, Al and Y, mean shifts from the blank were 0.165 V off, where predicting no shift gives 0.166, though the three came out in the measured order. From the stack with no layer, which wasn't the check's zero, they were 0.05 V off. The measured values were interpolated or scaled from other doses, and the other elements and quantities are unchecked at this one. Measured with Sc alone, in other stacks: −0.05 V for a whole film of its oxide, with fixed charge taken out (Adachi et al., ECS Transactions 11(4), 157, 2007).", "limits": "There is no silicon channel, gate metal or fixed charge, and the layer was put at the interface by hand. The potentials have no explicit long-range electrostatics. PET-MAD's energies favour large dipoles more than r²SCAN's do, so it probably exaggerates differences between layers. The slab's free faces can set its gap. The melt's height is fixed by an assumed volume for each oxide, which the added thickness mostly repeats.", "note": "This is one small glass. Its step scatters from glass to glass by 0.6 to 1.2 V, depending on the layer, so only the mean of many is a prediction. A state's shares are as the DFT code divides it among the atoms, and another division would give other shares.", "zero_of_the_shifts": "The blank only adds HfO₂ to HfO₂, which should shift nothing, yet its vacuum step lies 0.21 ± 0.05 V from that of the stack with no layer, for an unknown cause. So the zero of these shifts is unsure by about that much, and those from the blank were mostly more negative than the measured ones. This layer's mean shift is negative from the blank and positive from the stack with no layer, so the calculation doesn't show which way it moves a threshold.", "threshold_shift_of_all_cells_V": {"mean": -0.007, "standard_error": 0.067, "cells": 128, "mean_from_the_stack_with_no_layer": 0.206}, "r2SCAN": {"vacuum_step_hafnia_less_silica_eV": -1.523, "slab_gap_eV": 4.272, "highest_filled_state_shares": {"O": 0.93, "Si": 0.02, "Hf": 0.02, "Sc": 0.02}, "lowest_empty_state_shares": {"O": 0.4, "Si": 0.0, "Hf": 0.6, "Sc": 0.0}, "threshold_shift_V": -0.269, "largest_force_left_eV_per_angstrom": 0.105, "dopants": {"Sc": {"effective_coordination_number": 4.61, "oxygen_bond_angstrom": 2.068, "share_of_its_oxygens_on_Si": 0.53, "share_of_its_oxygens_on_Hf": 0.58}}, "Si_O_Si_bridges": 42, "oxygens_on_one_Si": 13, "O_O_bonds": 0}, "structure_from_the_learned_potentials": {"cell_angstrom": [10.5, 10.5, 28.0], "elements": "O Si O O O O O O O O O O O Si Si Si O O Si Si O O O O Si Si O Si Si O Si O Si O O O O Si O Si Si O O O Si O O O O O Si O O O O O O O Si O Si O Si O O Si Si Si Si O O O O Hf O O O Hf O O O Hf O O Hf O O Hf Hf O O Hf O O O O Hf O O O O Hf Hf O Hf O Hf Hf O Hf O O O Hf O O Hf O O Hf O O O Hf Hf O Hf O O O O Hf Hf O O Hf O O O O O Hf O O O Sc O O O O O Sc Sc Sc", "tags": "1001100011101111001100100000111001101100011111010110100111100001110011001211212221112211222111111221212222212112122211212211211122122112211122211111111111", "positions_angstrom": [[5.53, 9.757, 17.013], [8.002, 7.991, 6.292], [7.133, 3.147, 7.663], [8.034, 6.337, 9.688], [5.078, 5.878, 10.281], [8.863, 3.274, 5.755], [6.727, 7.056, 5.906], [1.797, 2.548, 8.742], [0.695, 2.26, 15.118], [7.148, 3.503, 14.867], [7.413, 8.976, 15.193], [3.029, 1.208, 6.828], [1.89, 10.232, 13.019], [7.415, 9.137, 11.245], [1.366, 4.833, 11.707], [5.495, 6.078, 15.526], [7.755, 9.486, 5.63], [6.931, 1.698, 5.406], [7.608, 7.883, 14.077], [6.809, 3.525, 13.301], [6.109, 5.636, 8.038], [7.339, 0.576, 7.767], [0.699, 3.873, 10.511], [2.779, 5.827, 8.644], [5.842, 5.8, 6.451], [6.678, 1.872, 8.534], [9.803, 2.257, 8.211], [6.895, 0.259, 6.208], [4.392, 9.37, 9.96], [3.633, 2.92, 14.876], [3.688, 3.276, 13.299], [10.271, 7.116, 8.423], [10.006, 3.238, 6.892], [7.329, 2.187, 12.594], [2.157, 7.53, 13.769], [5.298, 10.439, 6.21], [7.076, 8.256, 12.561], [7.98, 1.557, 11.272], [10.113, 4.796, 7.338], [2.876, 5.554, 7.044], [8.895, 7.682, 9.082], [6.928, 1.626, 10.071], [2.402, 4.305, 12.961], [3.566, 10.429, 10.895], [1.952, 9.053, 14.229], [3.107, 1.875, 12.626], [8.03, 8.326, 7.877], [6.776, 6.463, 14.614], [1.516, 6.285, 6.459], [5.986, 9.259, 10.408], [2.389, 0.668, 11.724], [4.183, 9.732, 8.376], [7.116, 4.175, 10.22], [0.881, 2.665, 6.243], [4.234, 6.1, 6.32], [8.727, 8.619, 10.362], [8.097, 0.022, 11.699], [2.423, 5.882, 11.086], [3.524, 6.362, 10.002], [3.01, 3.944, 6.851], [10.464, 6.344, 6.999], [6.355, 4.455, 5.636], [4.367, 0.51, 7.414], [10.45, 5.329, 12.309], [1.172, 1.217, 10.786], [6.529, 5.498, 9.578], [2.219, 2.569, 7.162], [7.271, 3.165, 6.05], [0.45, 2.368, 9.72], [3.62, 7.964, 10.114], [9.401, 7.14, 5.993], [5.075, 1.674, 8.316], [7.34, 2.195, 18.898], [9.118, 10.156, 22.166], [3.919, 10.124, 18.797], [3.821, 7.369, 18.839], [5.618, 8.693, 20.772], [9.074, 5.972, 18.354], [2.118, 0.916, 20.586], [2.119, 3.441, 20.774], [7.369, 0.95, 22.542], [0.242, 8.504, 16.92], [5.201, 3.698, 12.901], [7.256, 7.346, 18.862], [7.368, 7.574, 21.062], [3.867, 6.2, 22.534], [5.309, 7.216, 16.712], [3.93, 3.289, 17.115], [2.119, 10.158, 22.167], [3.87, 9.008, 22.593], [9.116, 0.91, 20.583], [5.659, 0.72, 18.448], [9.079, 7.262, 13.927], [7.38, 10.204, 18.671], [5.646, 2.181, 16.967], [8.918, 4.777, 16.438], [7.351, 3.404, 16.943], [3.869, 0.95, 22.537], [2.119, 8.691, 20.775], [9.072, 2.315, 16.956], [5.619, 6.167, 20.581], [0.197, 3.626, 16.462], [3.868, 2.325, 21.067], [9.118, 3.436, 20.778], [5.619, 4.91, 22.163], [7.365, 3.76, 22.592], [3.867, 7.576, 21.064], [2.228, 0.795, 18.56], [7.367, 9.008, 22.589], [3.792, 8.806, 17.232], [7.324, 4.826, 18.472], [0.37, 3.757, 22.592], [9.063, 7.346, 16.934], [5.619, 10.159, 22.166], [9.12, 8.687, 20.774], [0.366, 6.198, 22.542], [9.008, 0.984, 18.483], [3.871, 2.175, 18.933], [9.122, 6.16, 20.581], [2.071, 5.891, 18.398], [2.113, 6.164, 20.584], [3.869, 3.76, 22.592], [0.417, 1.757, 18.902], [2.209, 5.923, 14.935], [0.368, 7.571, 21.067], [2.24, 4.504, 16.68], [5.611, 6.029, 18.488], [2.114, 7.106, 16.639], [0.369, 9.007, 22.594], [7.368, 6.201, 22.534], [0.583, 9.156, 15.074], [2.118, 4.908, 22.165], [7.367, 2.323, 21.068], [2.615, 1.721, 16.847], [3.906, 4.815, 18.554], [0.369, 2.322, 21.066], [5.618, 3.442, 20.772], [0.424, 7.297, 18.835], [1.806, 9.56, 17.688], [0.303, 4.773, 18.319], [5.621, 0.916, 20.585], [9.119, 4.908, 22.166], [0.366, 0.948, 22.538], [9.473, 9.915, 17.361], [9.341, 2.371, 10.805], [8.94, 4.517, 11.004], [5.623, 4.799, 16.584], [7.865, 4.666, 12.721], [0.425, 5.026, 14.962], [3.114, 9.646, 15.247], [4.177, 5.782, 14.696], [7.462, 8.815, 17.184], [2.297, 1.297, 14.912], [9.063, 5.41, 14.271]]}, "structure_after_r2SCAN": {"cell_angstrom": [10.5, 10.5, 28.0], "elements": "O Si O O O O O O O O O O O Si Si Si O O Si Si O O O O Si Si O Si Si O Si O Si O O O O Si O Si Si O O O Si O O O O O Si O O O O O O O Si O Si O Si O O Si Si Si Si O O O O Hf O O O Hf O O O Hf O O Hf O O Hf Hf O O Hf O O O O Hf O O O O Hf Hf O Hf O Hf Hf O Hf O O O Hf O O Hf O O Hf O O O Hf Hf O Hf O O O O Hf Hf O O Hf O O O O O Hf O O O Sc O O O O O Sc Sc Sc", "tags": "1001100011101111001100100000111001101100011111010110100111100001110011001211212221112211222111111221212222212112122211212211211122122112211122211111111111", "positions_angstrom": [[5.366, 10.018, 16.786], [8.002, 7.991, 6.292], [7.133, 3.147, 7.663], [8.009, 6.363, 9.685], [5.049, 5.922, 10.274], [8.863, 3.274, 5.755], [6.727, 7.056, 5.906], [1.797, 2.548, 8.742], [0.537, 2.52, 14.882], [6.998, 3.8, 14.676], [7.252, 9.236, 14.974], [3.029, 1.208, 6.828], [1.804, 10.422, 12.854], [7.412, 9.251, 11.153], [1.263, 4.965, 11.557], [5.282, 6.317, 15.275], [7.755, 9.486, 5.63], [6.931, 1.698, 5.406], [7.485, 8.081, 13.933], [6.708, 3.708, 13.107], [6.109, 5.636, 8.038], [7.339, 0.576, 7.767], [0.643, 3.956, 10.392], [2.779, 5.827, 8.644], [5.842, 5.8, 6.451], [6.678, 1.872, 8.534], [9.803, 2.257, 8.211], [6.895, 0.259, 6.208], [4.398, 9.432, 9.949], [3.524, 3.106, 14.667], [3.596, 3.444, 13.098], [10.271, 7.116, 8.423], [10.006, 3.238, 6.892], [7.296, 2.328, 12.536], [1.949, 7.731, 13.562], [5.298, 10.439, 6.21], [6.969, 8.355, 12.411], [7.975, 1.641, 11.259], [10.113, 4.796, 7.338], [2.876, 5.554, 7.044], [8.895, 7.682, 9.082], [6.914, 1.651, 10.068], [2.261, 4.421, 12.818], [3.56, 10.527, 10.827], [1.802, 9.25, 14.036], [3.03, 2.048, 12.412], [8.03, 8.326, 7.877], [6.618, 6.689, 14.445], [1.516, 6.285, 6.459], [5.999, 9.392, 10.308], [2.349, 0.793, 11.568], [4.183, 9.732, 8.376], [7.07, 4.184, 10.162], [0.881, 2.665, 6.243], [4.234, 6.1, 6.32], [8.723, 8.681, 10.315], [8.106, 0.106, 11.68], [2.347, 6.021, 11.016], [3.51, 6.433, 9.979], [3.01, 3.944, 6.851], [10.464, 6.344, 6.999], [6.355, 4.455, 5.636], [4.367, 0.51, 7.414], [10.355, 5.51, 12.111], [1.076, 1.244, 10.679], [6.49, 5.528, 9.577], [2.219, 2.569, 7.162], [7.271, 3.165, 6.05], [0.396, 2.415, 9.657], [3.642, 8.026, 10.133], [9.401, 7.14, 5.993], [5.075, 1.674, 8.316], [7.169, 2.526, 18.623], [8.918, 10.514, 21.879], [3.725, 10.438, 18.532], [3.621, 7.682, 18.583], [5.418, 9.051, 20.486], [8.888, 6.262, 18.103], [1.918, 1.274, 20.299], [1.918, 3.799, 20.487], [7.168, 1.308, 22.255], [0.062, 8.768, 16.678], [5.107, 3.842, 12.676], [7.039, 7.684, 18.58], [7.167, 7.932, 20.775], [3.666, 6.559, 22.246], [5.033, 7.472, 16.422], [3.751, 3.562, 16.858], [1.918, 10.516, 21.88], [3.669, 9.367, 22.306], [8.916, 1.268, 20.296], [5.465, 1.008, 18.18], [8.958, 7.455, 13.836], [7.201, 10.537, 18.427], [5.468, 2.457, 16.717], [8.747, 5.04, 16.27], [7.16, 3.694, 16.744], [3.668, 1.308, 22.25], [1.918, 9.049, 20.488], [8.865, 2.567, 16.655], [5.418, 6.525, 20.294], [0.026, 3.846, 16.266], [3.668, 2.684, 20.78], [8.918, 3.794, 20.49], [5.418, 5.268, 21.876], [7.165, 4.118, 22.305], [3.666, 7.935, 20.777], [2.033, 1.08, 18.285], [7.167, 9.366, 22.302], [3.608, 9.093, 16.98], [7.115, 5.154, 18.244], [0.169, 4.115, 22.305], [8.872, 7.627, 16.689], [5.419, 10.517, 21.879], [8.919, 9.046, 20.487], [0.165, 6.556, 22.255], [8.832, 1.288, 18.203], [3.661, 2.491, 18.66], [8.921, 6.518, 20.294], [1.888, 6.175, 18.144], [1.912, 6.523, 20.296], [3.668, 4.118, 22.305], [0.231, 2.111, 18.585], [2.013, 6.115, 14.696], [0.167, 7.929, 20.78], [2.058, 4.742, 16.44], [5.405, 6.344, 18.218], [1.905, 7.344, 16.382], [0.168, 9.365, 22.307], [7.167, 6.559, 22.247], [0.435, 9.454, 14.853], [1.917, 5.267, 21.878], [7.167, 2.681, 20.781], [2.445, 1.973, 16.577], [3.718, 5.126, 18.295], [0.168, 2.68, 20.779], [5.418, 3.801, 20.485], [0.232, 7.608, 18.568], [1.612, 9.841, 17.441], [0.127, 5.075, 18.087], [5.42, 1.275, 20.298], [8.918, 5.266, 21.879], [0.166, 1.306, 22.251], [9.303, 10.185, 17.142], [9.314, 2.453, 10.756], [8.903, 4.596, 10.888], [5.428, 5.064, 16.351], [7.757, 4.852, 12.542], [0.228, 5.233, 14.764], [2.979, 9.818, 15.043], [3.992, 5.982, 14.416], [7.313, 9.125, 16.963], [2.106, 1.522, 14.663], [8.837, 5.597, 14.153]]}, "run_times": ["melt and quench of 2 cells with the learned potential PET-MAD, 64 runs (154 atoms): 1,883 to 4,346 s each on 4 vCPUs (AMD EPYC, Intel Xeon).", "r²SCAN relaxation, 128 runs (154 atoms): 101 to 874 s each on 16 vCPUs (AMD EPYC, Intel Xeon).", "HSE06 single point, 4 runs (154 atoms): 328 to 434 s each on 16 vCPUs (AMD EPYC)."]}